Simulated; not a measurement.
{"formula": "Rb3KAu2Bi2", "space_group": "Pm", "property": "orbital make-up of the electronic states", "method": {"name": "r²SCAN+rVV10, with Löwdin's projections of the states", "program": "our DFT code", "known_error": "In our tests on 61 crystals, our DFT code and VASP agreed within 0.05 eV on a centre and 1 point on a share nine times in ten, but another choice of orbitals often changes a share by 10 to 60% of itself, and typically moves a centre by 0.1 eV, or by 0.3 for an early metal's d and 0.7 for a metal's p."}, "notes": ["Our DFT code projects the states on free atoms' orbitals, made orthogonal by Löwdin's method, and our own script averages over energy, so counts and shares are approximate.", "A shell's centre is the mean energy of the middle 80% of its filled states, over all its element's atoms, and its marks are the means around their 10% and 90% points. Its count includes its share of the bonds, so a formally empty shell has one too.", "The shares of the highest filled and the lowest empty state are means over any states that are degenerate with them. Those within 0.3 eV can differ, since a flatter band nearby can outweigh that state.", "These states are calculated without spin–orbit coupling, which would split Au 5d, Bi 6p and Rb 4p."], "caution": "Some of these results are doubtful; see the notes after them.", "structure": {"cell": {"a": 6.551, "b": 6.85, "c": 6.991, "beta": 108.44}, "sites": [["Rb", "1a", 0, 0, 0], ["Rb", "1a", 0.35, 0, 0.677], ["Rb", "1b", 0.3386, 0.5, 0.3894], ["K", "1b", 0.6854, 0.5, 0.0649], ["Au", "2c", 0.8477, 0.2532, 0.5257], ["Bi", "1a", 0.5857, 0, 0.2544], ["Bi", "1b", 0.1013, 0.5, 0.8122]], "relaxed_in": "r²SCAN+rVV10", "starting_structure": "a calculated one from the Open Quantum Materials Database"}, "values": {"filled_shells": {"Rb 4p": {"electrons_per_atom": 6.0, "centre_eV": -12.17, "lower_mark_eV": -12.4, "upper_mark_eV": -11.9}, "K 3p": {"electrons_per_atom": 6.0, "centre_eV": -14.93, "lower_mark_eV": -15.0, "upper_mark_eV": -14.9}, "Au 5d": {"electrons_per_atom": 9.8, "centre_eV": -3.58, "lower_mark_eV": -4.2, "upper_mark_eV": -2.9}, "Bi 6s": {"electrons_per_atom": 1.8, "centre_eV": -10.11, "lower_mark_eV": -10.5, "upper_mark_eV": -7.4}, "Bi 6p": {"electrons_per_atom": 4.3, "centre_eV": -1.26, "lower_mark_eV": -4.0, "upper_mark_eV": -0.2}}, "shares_within_0.3_eV_of_the_valence_band_top_percent": {"Bi 6p": 79, "Au 5d": 9, "the rest": 12}, "shares_within_0.3_eV_of_the_conduction_band_bottom_percent": {"Bi 6p": 11, "Bi 6s": 6, "Au 5d": 3, "the rest": 80}, "shares_of_the_highest_filled_state_percent": {"Bi 6p": 80, "Au 5d": 10, "the rest": 10}, "shares_of_the_lowest_empty_state_percent": {"Bi 6s": 11, "Bi 6p": 8, "Au 5d": 6, "the rest": 75}}, "ground_state": {"method": "r²SCAN+rVV10", "program": "our DFT code", "energy_above_hull_meV_per_atom": 2, "magnetic_order": "none"}, "notes_on_the_results": {"notes": ["Energies are from the valence-band top, and states are counted down to −12 eV, or −17 for Rb 4p, K 3p, Bi 6s and Bi 6p. A shell may have gaps between its marks, so its centre is a mean and needn't be a level. Weight in a distant band can pull a mark far out, and the centre too.", "The highest energy at which Rb 4p holds most of the states is −11.86 eV, and the next band begins 1.25 eV above that. The highest energy at which K 3p holds most of the states is −14.91 eV, and the next band begins 2.40 eV above that.", "The rest of the states lies in shells that aren't named, such as most elements' outer s, or in no orbital, as between the atoms. At the conduction-band bottom it is so large that the named shells are a poor description. Most metals' empty p shells aren't projected on, so their neighbours' counts and shares take in part of that weight.", "The remaining notes are on the crystal's structure and ground state.", "Spin–orbit coupling narrows the gap in r²SCAN+rVV10 little, if at all. In our tests on such compounds of Pb, Bi or Po, that gap was typically 20 to 30% narrower than HSE06's, which may itself be too wide."]}, "run_times": {"this_property": ["Our DFT code, r²SCAN+rVV10 single point with density of states (8 atoms, 4×4×4 k-mesh, 648-point k-mesh for the density of states): 43 s on 16 vCPUs (AMD EPYC)."]}}